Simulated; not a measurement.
{"formula": "La2IrZn2", "space_group": "C2/m", "property": "Mössbauer parameters", "of": {"nucleus": "193Ir"}, "method": {"name": "r²SCAN", "program": "dft", "known_error": "These runs use's own PAW data, which differ from the ground state's."}, "notes": ["Spin–orbit coupling is left out, which can move the gradients at and beside Ir. In our tests it moved some heavy elements' by next to nothing, and Bi's in Bi₂Se₃ by over half."], "values": {"sites": {"Ir": {"isomer_shift_mm_per_s": 1.72, "quadrupole_splitting_mm_per_s": -3.91, "Vzz_1e21_V_per_m2": -25.2, "asymmetry": 0.22, "Vzz_axis": "towards a neighbouring Zn"}}}, "structure": {"cell": {"a": 11.035, "b": 4.079, "c": 11.304, "beta": 110.78}, "sites": [["La", "4i", 0.0031, 0, 0.3428], ["La", "4i", 0.1941, 0, 0.1272], ["Ir", "4i", 0.3057, 0, 0.687], ["Zn", "4i", 0.3164, 0, 0.4498], ["Zn", "4i", 0.4787, 0, 0.1087]], "relaxed_in": "r²SCAN", "starting_structure": "a calculated one from the Alexandria database"}, "ground_state": {"method": "r²SCAN", "program": "dft", "energy_above_hull_meV_per_atom": 24, "magnetic_order": "none"}, "notes_on_the_results": {"notes": ["The parameters are for atoms at rest. Velocities are for the γ ray of 73 keV. The splitting has the sign of eQVzz, for the ground level's tabulated quadrupole moment Q of +751 mb (Stone, IAEA, INDC(NDS)-0833, 2021).", "By Löwdin's projections in the DFT code, Ir's d orbitals hold 8.28 electrons, and dxy + dx²−y² − (dxz + dyz)/2 − dz² is +0.01, with z along the axis of Vzz. These counts move charge from anions to cations, so they compare only between sites with like neighbours, and to about 0.03 electron. A positive imbalance makes Vzz more positive, but uneven p orbitals, which aren't counted, often outweigh it.", "The isomer shift is against Ir metal, from the density at the nucleus by a straight line that is fitted to the measured shifts of 7 sites. So few sites make the known error itself unsure, and five of them are complex ions, which we calculated in salts of our own choice.", "The remaining notes are on the crystal's structure and ground state.", "Another structure of this formula, one from Alexandria in space group C2/m too but with its atoms arranged differently, lies 12 meV per atom below the crystal."]}, "run_times": {"this_property": ["r²SCAN single point with electric field gradients (10 atoms, 1,800 k-points): 2.2 min on 16 vCPUs (Intel Xeon).", "r²SCAN single point with electric field gradients on a coarser k-mesh as a check (10 atoms, 864 k-points): 3.7 min on 4 vCPUs (Intel Xeon).", "r²SCAN single point (10 atoms, 400 k-points): 21 s on 16 vCPUs (AMD EPYC).", "Together these used 55 vCPU-minutes."]}}